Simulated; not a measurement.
{"formula": "CsH2PO4", "space_group": "P2_1/m", "property": "the elastic constants, and the bulk, shear and Young's moduli, in a hybrid", "method": {"name": "small strains in a hybrid, starting from the crystal as relaxed in r²SCAN0", "program": "dft", "run_in": "r²SCAN0", "as_run": ["The DFT code strained the relaxed crystal in r²SCAN0. Its stresses are corrected for a coarse k-mesh by runs of r²SCAN."], "by_quantity": ["bulk modulus: r²SCAN0, Hill's mean"], "in_general": "The crystal is strained slightly along each independent direction, in the hybrid that relaxed it and its own magnetic order. Each cell's atoms are relaxed on a coarse k-mesh, and r²SCAN's change of stress on a fine one corrects for that, except in a magnetic or correlated insulator, or where a strain nearly closes r²SCAN's gap. The moduli are Hill's means at 0 K. The DFT code relaxes the crystal and each strained cell's atoms, and gives the stresses. Our own scripts combine them and fit the constants.", "caveats": ["In the real crystal, the H of each of the shortest hydrogen bonds lies in one of two places at random. Here it lies midway between them."]}, "notes": ["The DFT code strained the relaxed crystal in r²SCAN0. Its stresses are corrected for a coarse k-mesh by runs of r²SCAN."], "caution": "Some of these results are doubtful; see the notes after them.", "values": {"bulk_modulus_in_GPa": 24, "shear_modulus_in_GPa": 11, "Young's_modulus_in_GPa": 29}, "structure": {"cell": {"a": 4.896, "b": 6.283, "c": 7.877, "beta": 108.32}, "sites": [["Cs", "2e", 0.4694, 0.25, 0.7347], ["H", "2a", 0, 0, 0], ["H", "2e", 0.6804, 0.25, 0.3513], ["P", "2e", 0.0314, 0.25, 0.2331], ["O", "2e", 0.35, 0.25, 0.3191], ["O", "2e", 0.8938, 0.25, 0.3881], ["O", "4f", 0.0807, 0.5499, 0.8783]], "relaxed_in": "r²SCAN0", "starting_structure": "a calculated one from the Materials Project"}, "notes_on_the_results": {"notes": ["Elastic constants in GPa (atoms relaxed under strains of about 1%, x along a and y in the plane of a and b): C₁₁ = 85.1, C₁₂ = 12.8, C₁₃ = 10.1, C₂₂ = 36.4, C₂₃ = 15.9, C₃₃ = 37.2, C₄₄ = 11.0, C₅₅ = 5.6, C₆₆ = 8.8, C₁₅ = 4.3, C₂₅ = 0.3, C₃₅ = 4.1, C₄₆ = −2.2.", "A polycrystal, by Hill's mean: bulk modulus 24.4 GPa, shear modulus 11.0 GPa, Young's modulus 28.8 GPa, Poisson's ratio 0.30. The crystal is so anisotropic that the mean is only a rough guide, since Reuss's and Voigt's bounds put the shear modulus between 9.0 and 13.1 GPa.", "Held at the hybrid's lattice and not its own, and with its atoms relaxed, r²SCAN gives a bulk modulus of 25.1 GPa and a shear modulus of 10.9 GPa."]}, "run_times": {"this_calculation": ["r²SCAN relaxation in a fixed cell for the elastic constants, 9 runs (16 atoms, 72 k-points): from 10 s to 21 s (both of those: 7 steps) on 16 vCPUs, summing to 1.9 min.", "r²SCAN0 relaxation in a fixed cell for the elastic constants, 8 runs (16 atoms, 16 k-points): from 10 s to 18 s (both of those: 3 steps) on 16 vCPUs, summing to 1.9 min.", "r²SCAN single point for the elastic constants, 16 runs (16 atoms): from 4 s (16 k-points) to 9 s (72 k-points) on 4 vCPUs (AMD EPYC), summing to 1.7 min.", "Together these used 67 vCPU-minutes."]}}